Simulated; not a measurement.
{"material": "amorphous SiO₂/largely crystalline HfO₂ with an oxide layer of Ti, at 10.9×10¹⁴ cations/cm²", "family": "thinner and thicker dipole layers between amorphous silica and largely crystalline hafnia", "design": {"dopant": "Ti", "codopant": null, "share": 50, "cations": 12}, "added_cations_1e14_per_cm2": {"Ti": 10.88}, "method": "Learned potentials made this structure. NEP89 quenched the two films, and PET-MAD relaxed them, and then, with every mass set to 25 u, melted the middle of the stack at 5000 K, held it at 3200 K for 4.5 ps, cooled it to 1400 K in 9 ps and then to 100 K, and relaxed it. r²SCAN at 500 eV (PAW, Γ point, dipole correction) then relaxed it for up to 12 steps, towards 0.12 eV/Å. Atoms tagged 0 stayed where the potentials put them, and those tagged 2 moved as one body. The undoped stacks' and crystalline oxides' values were calculated beforehand in the DFT code, with the same PAW files. A threshold shift is the vacuum step of a blank, which is the same stack with a layer of HfO₂, less this stack's. The blank's layer has as many cations as this one. What HSE06 adds to the blank is taken from a blank with eight. No cell was tested for whether bonds still join the silica to the hafnia.", "check_against_measurements": "At this dose the method failed its check. With La, Al and Y, mean shifts from the blank were 0.37 V off, where predicting no shift gives 0.29, though the three came out in the measured order. From the stack with no layer, which wasn't the check's zero, they were 0.20 V off. The measured values were interpolated or scaled from other doses, and the other elements and quantities are unchecked at this one. Measured with Ti alone, in other stacks: about +0.25 V for 1 nm of its oxide (Maeng et al., Applied Physics Letters 96, 082905, 2010).", "limits": "There is no silicon channel, gate metal or fixed charge, and the layer was put at the interface by hand. The potentials have no explicit long-range electrostatics. PET-MAD's energies favour large dipoles more than r²SCAN's do, so it probably exaggerates differences between layers. The slab's free faces can set its gap. The melt's height is fixed by an assumed volume for each oxide, which the added thickness mostly repeats.", "note": "This is one small glass. Its step scatters from glass to glass by 0.6 to 1.2 V, depending on the layer, so only the mean of many is a prediction. A state's shares are as the DFT code divides it among the atoms, and another division would give other shares.", "zero_of_the_shifts": "The blank only adds HfO₂ to HfO₂, which should shift nothing, yet its vacuum step lies 0.41 ± 0.05 V from that of the stack with no layer, for an unknown cause. So the zero of these shifts is unsure by about that much, and those from the blank were mostly more negative than the measured ones. This layer's mean shift is negative from the blank and positive from the stack with no layer, so the calculation doesn't show which way it moves a threshold.", "threshold_shift_of_all_cells_V": {"mean": -0.198, "standard_error": 0.073, "cells": 126, "mean_from_the_stack_with_no_layer": 0.211}, "r2SCAN": {"vacuum_step_hafnia_less_silica_eV": -1.181, "slab_gap_eV": 2.729, "highest_filled_state_shares": {"O": 0.95, "Si": 0.0, "Hf": 0.04, "Ti": 0.0}, "lowest_empty_state_shares": {"O": 0.21, "Si": 0.01, "Hf": 0.01, "Ti": 0.77}, "threshold_shift_V": -0.702, "largest_force_left_eV_per_angstrom": 0.369, "dopants": {"Ti": {"effective_coordination_number": 4.23, "oxygen_bond_angstrom": 1.859, "share_of_its_oxygens_on_Si": 0.21, "share_of_its_oxygens_on_Hf": 0.58}}, "Si_O_Si_bridges": 43, "oxygens_on_one_Si": 10, "O_O_bonds": 0}, "structure_from_the_learned_potentials": {"cell_angstrom": [10.5, 10.5, 30.0], "elements": "O O O Si O O O Si Si Si O O O O Si O O O O O O O O O O Si Si O O O Si Si O Si O O Si O O O Si Si Si O Si O O Si O O O O O O O O Si O Si O O Si Si O Si O Si Si O Si O O O Hf O O Hf O O Hf O O O Hf O O Hf Hf Hf O O Hf Hf O O O Hf Hf O O O O O O O Hf O Hf Hf Hf O O O O O O O Hf O O Hf O O Hf O Hf O O O Hf Hf O Hf O O O O O O O O Hf Hf O Ti Ti O O Ti O O O O O Ti Ti Ti Ti O O O O Ti O O O O Ti Ti O O O O O O Ti Ti O O O", "tags": "100111011010110110000010100110101110001000001010011100100010110000110111221221111112122221112211212222122111121212221111221121111111212112222121111111111111111111111111111111111111", "positions_angstrom": [[4.527, 10.21, 10.692], [8.244, 7.063, 5.033], [1.873, 1.411, 6.852], [2.164, 4.551, 10.551], [1.478, 4.829, 11.997], [2.31, 6.053, 9.958], [1.326, 9.439, 7.121], [9.355, 8.207, 11.907], [10.285, 2.898, 9.401], [7.905, 9.722, 8.328], [7.681, 1.475, 11.5], [9.821, 8.393, 6.311], [8.854, 8.218, 13.445], [0.688, 2.25, 20.88], [4.308, 3.884, 6.241], [2.132, 9.904, 12.211], [5.971, 2.911, 9.761], [9.495, 9.501, 8.658], [7.973, 9.884, 5.117], [5.726, 4.216, 5.518], [7.394, 2.097, 5.385], [3.8, 10.243, 7.346], [6.521, 9.377, 12.066], [7.485, 3.846, 7.434], [7.279, 5.808, 9.216], [7.238, 3.66, 5.821], [0.405, 1.994, 6.601], [1.241, 3.513, 9.727], [8.33, 7.381, 10.962], [1.698, 5.361, 7.588], [4.683, 7.066, 12.542], [2.68, 9.256, 7.969], [3.662, 3.938, 10.433], [3.127, 9.393, 11.047], [9.974, 1.722, 10.434], [7.784, 0.582, 7.447], [1.443, 4.853, 6.057], [3.001, 4.612, 5.547], [7.405, 4.092, 11.613], [8.394, 4.509, 5.043], [8.338, 4.94, 8.292], [3.43, 1.327, 7.241], [1.965, 6.646, 8.527], [0.536, 7.417, 8.584], [5.961, 9.473, 10.55], [4.382, 4.26, 7.845], [9.282, 4.17, 9.357], [0.031, 8.687, 7.714], [7.431, 8.528, 7.289], [2.383, 9.455, 9.585], [3.732, 7.948, 11.561], [3.84, 5.839, 13.165], [0.649, 3.451, 5.964], [0.347, 5.81, 5.254], [7.057, 10.177, 9.608], [4.195, 2.248, 6.154], [9.213, 5.822, 5.569], [9.158, 5.789, 7.196], [6.896, 6.816, 10.426], [9.852, 1.128, 5.721], [2.623, 1.896, 12.912], [9.216, 0.907, 11.59], [8.248, 0.815, 5.893], [3.086, 7.684, 7.908], [8.273, 8.459, 5.874], [10.147, 2.132, 7.996], [0.531, 5.88, 12.803], [4.487, 3.284, 9.186], [3.798, 1.894, 8.714], [6.638, 2.713, 11.237], [9.43, 9.775, 11.451], [5.981, 6.405, 11.747], [9.164, 0.998, 22.692], [5.241, 9.835, 23.392], [0.137, 9.848, 15.002], [3.967, 2.692, 24.59], [5.44, 6.155, 23.08], [4.089, 2.038, 17.095], [9.511, 7.904, 22.128], [4.336, 4.449, 20.483], [8.416, 6.685, 19.465], [1.623, 7.26, 21.108], [4.44, 8.889, 16.603], [2.86, 7.718, 24.336], [10.038, 8.329, 18.394], [1.072, 4.368, 22.897], [5.334, 2.622, 23.05], [7.794, 0.955, 24.228], [0.403, 6.364, 22.88], [6.897, 8.76, 15.309], [6.341, 4.247, 19.676], [2.715, 8.806, 17.614], [2.62, 4.371, 24.199], [3.421, 9.673, 24.785], [8.86, 3.826, 22.354], [7.327, 6.607, 22.093], [0.002, 2.566, 23.157], [1.21, 0.691, 19.558], [6.04, 8.104, 23.881], [6.889, 5.943, 24.577], [3.826, 4.275, 22.554], [6.355, 4.341, 22.673], [10.185, 5.625, 20.975], [8.754, 9.476, 24.19], [1.166, 8.313, 23.427], [0.244, 5.966, 16.24], [4.847, 9.538, 21.097], [1.254, 0.596, 13.572], [7.966, 4.965, 20.717], [8.015, 7.577, 23.751], [6.757, 6.908, 17.07], [9.163, 2.625, 24.709], [9.01, 3.786, 19.495], [1.489, 2.701, 24.762], [1.591, 6.126, 24.641], [1.144, 0.709, 23.221], [7.389, 9.188, 18.792], [10.329, 7.602, 20.197], [5.406, 2.531, 12.267], [2.391, 4.85, 19.957], [10.252, 9.805, 22.628], [3.894, 7.745, 22.678], [6.17, 1.218, 19.216], [5.702, 2.957, 18.005], [6.178, 0.012, 24.967], [2.693, 5.599, 18.04], [2.044, 4.515, 16.296], [4.971, 2.588, 21.035], [9.868, 0.889, 18.51], [3.514, 7.945, 20.67], [0.434, 3.949, 19.756], [9.19, 4.769, 16.189], [7.926, 4.269, 24.075], [9.218, 7.405, 16.116], [6.457, 0.894, 22.663], [4.827, 6.287, 20.98], [1.786, 7.28, 16.811], [6.688, 2.708, 24.558], [9.319, 6.001, 24.087], [3.844, 0.896, 22.714], [4.045, 5.983, 24.599], [7.911, 0.507, 18.325], [2.72, 1.091, 24.36], [3.241, 1.121, 19.732], [3.201, 5.195, 14.741], [8.054, 1.722, 15.264], [9.706, 1.982, 15.863], [2.389, 9.28, 19.556], [4.753, 0.826, 20.497], [1.667, 1.459, 15.445], [4.18, 6.162, 15.91], [1.231, 5.981, 14.308], [7.821, 0.216, 14.194], [1.585, 0.0, 17.525], [0.03, 0.507, 16.573], [4.241, 2.119, 13.548], [5.429, 7.643, 15.837], [8.291, 7.824, 18.064], [7.01, 5.8, 14.43], [0.09, 9.772, 20.677], [3.624, 7.245, 18.725], [4.95, 0.492, 14.132], [7.882, 4.66, 13.259], [7.065, 1.656, 16.858], [7.7, 3.132, 14.19], [0.247, 7.307, 12.022], [5.081, 8.002, 13.858], [2.459, 2.583, 16.706], [7.502, 5.423, 16.143], [0.607, 5.506, 18.223], [3.87, 3.503, 14.738], [5.953, 8.002, 9.837], [6.442, 4.146, 16.658], [9.587, 5.2, 13.076], [4.166, 4.265, 18.366], [6.208, 9.756, 13.813], [8.858, 8.953, 15.086], [10.059, 1.3, 12.924], [8.76, 10.136, 16.635], [1.41, 2.638, 18.244]]}, "structure_after_r2SCAN": {"cell_angstrom": [10.5, 10.5, 30.0], "elements": "O O O Si O O O Si Si Si O O O O Si O O O O O O O O O O Si Si O O O Si Si O Si O O Si O O O Si Si Si O Si O O Si O O O O O O O O Si O Si O O Si Si O Si O Si Si O Si O O O Hf O O Hf O O Hf O O O Hf O O Hf Hf Hf O O Hf Hf O O O Hf Hf O O O O O O O Hf O Hf Hf Hf O O O O O O O Hf O O Hf O O Hf O Hf O O O Hf Hf O Hf O O O O O O O O Hf Hf O Ti Ti O O Ti O O O O O Ti Ti Ti Ti O O O O Ti O O O O Ti Ti O O O O O O Ti Ti O O O", "tags": "100111011010110110000010100110101110001000001010011100100010110000110111221221111112122221112211212222122111121212221111221121111111212112222121111111111111111111111111111111111111", "positions_angstrom": [[4.55, 10.156, 10.719], [8.244, 7.063, 5.033], [1.873, 1.411, 6.852], [2.158, 4.561, 10.568], [1.481, 4.838, 12.021], [2.302, 6.055, 9.96], [1.326, 9.439, 7.121], [9.421, 8.208, 11.852], [10.291, 2.903, 9.402], [7.905, 9.722, 8.328], [7.716, 1.421, 11.484], [9.821, 8.393, 6.311], [8.807, 8.287, 13.326], [0.961, 1.651, 20.811], [4.308, 3.884, 6.241], [2.176, 9.794, 12.205], [5.95, 2.891, 9.823], [9.495, 9.501, 8.658], [7.973, 9.884, 5.117], [5.726, 4.216, 5.518], [7.394, 2.097, 5.385], [3.8, 10.243, 7.346], [6.59, 9.381, 12.072], [7.485, 3.846, 7.434], [7.28, 5.793, 9.204], [7.238, 3.66, 5.821], [0.405, 1.994, 6.601], [1.243, 3.525, 9.733], [8.405, 7.366, 10.899], [1.698, 5.361, 7.588], [4.74, 6.945, 12.525], [2.68, 9.256, 7.969], [3.656, 3.942, 10.441], [3.176, 9.299, 11.045], [10.019, 1.725, 10.44], [7.784, 0.582, 7.447], [1.443, 4.853, 6.057], [3.001, 4.612, 5.547], [7.528, 4.002, 11.628], [8.394, 4.509, 5.043], [8.338, 4.94, 8.292], [3.43, 1.327, 7.241], [1.965, 6.646, 8.527], [0.536, 7.417, 8.584], [5.999, 9.457, 10.575], [4.382, 4.26, 7.845], [9.291, 4.175, 9.348], [0.031, 8.687, 7.714], [7.431, 8.528, 7.289], [2.415, 9.418, 9.595], [3.792, 7.852, 11.558], [3.901, 5.702, 13.14], [0.649, 3.451, 5.964], [0.347, 5.81, 5.254], [7.051, 10.174, 9.599], [4.195, 2.248, 6.154], [9.213, 5.822, 5.569], [9.158, 5.789, 7.196], [6.952, 6.806, 10.415], [9.852, 1.128, 5.721], [2.685, 1.833, 12.832], [9.263, 0.882, 11.573], [8.248, 0.815, 5.893], [3.086, 7.684, 7.908], [8.273, 8.459, 5.874], [10.147, 2.132, 7.996], [0.593, 5.913, 12.877], [4.482, 3.282, 9.2], [3.798, 1.894, 8.714], [6.677, 2.672, 11.27], [9.53, 9.768, 11.368], [6.064, 6.317, 11.726], [9.439, 0.345, 22.613], [5.515, 9.181, 23.314], [0.325, 9.742, 14.888], [4.241, 2.039, 24.512], [5.714, 5.502, 23.001], [4.32, 1.553, 16.97], [9.802, 7.24, 22.048], [4.547, 3.816, 20.431], [8.562, 6.116, 19.511], [1.884, 6.617, 21.019], [4.767, 8.52, 16.557], [3.134, 7.064, 24.258], [10.211, 7.464, 18.102], [1.347, 3.715, 22.818], [5.608, 1.969, 22.971], [8.068, 0.302, 24.149], [0.677, 5.711, 22.801], [7.084, 8.667, 15.286], [6.548, 3.635, 19.588], [3.098, 8.436, 17.619], [2.894, 3.718, 24.121], [3.695, 9.019, 24.706], [9.123, 3.155, 22.277], [7.586, 5.946, 22.029], [0.276, 1.913, 23.078], [1.432, 0.048, 19.541], [6.314, 7.45, 23.803], [7.163, 5.289, 24.499], [4.101, 3.622, 22.476], [6.629, 3.687, 22.594], [10.396, 4.966, 20.936], [9.028, 8.823, 24.112], [1.44, 7.659, 23.348], [0.382, 5.952, 16.469], [5.109, 8.928, 21.006], [1.309, 0.518, 13.513], [8.207, 4.319, 20.671], [8.29, 6.923, 23.673], [6.943, 6.493, 16.934], [9.437, 1.972, 24.631], [9.26, 3.183, 19.417], [1.764, 2.048, 24.683], [1.865, 5.473, 24.562], [1.418, 0.056, 23.143], [7.77, 8.699, 18.682], [10.623, 6.832, 20.014], [5.522, 2.536, 12.4], [2.629, 4.228, 19.942], [10.526, 9.152, 22.55], [4.168, 7.092, 22.6], [6.344, 0.61, 19.069], [5.889, 2.432, 17.95], [6.452, -0.641, 24.889], [2.922, 5.185, 18.08], [2.126, 4.364, 16.325], [5.234, 1.945, 20.955], [10.158, 0.486, 18.508], [3.777, 7.348, 20.624], [0.696, 3.332, 19.68], [9.234, 4.826, 16.681], [8.201, 3.615, 23.996], [9.461, 7.264, 15.78], [6.732, 0.24, 22.585], [5.059, 5.642, 20.895], [2.104, 6.97, 16.87], [6.962, 2.054, 24.479], [9.593, 5.348, 24.009], [4.118, 0.242, 22.635], [4.32, 5.33, 24.52], [8.212, 0.07, 18.287], [2.994, 0.438, 24.282], [3.464, 0.558, 19.611], [3.246, 5.058, 14.749], [8.313, 1.739, 15.295], [9.994, 1.846, 15.838], [2.635, 8.723, 19.552], [4.983, 0.214, 20.376], [1.921, 1.194, 15.416], [4.37, 5.912, 15.796], [1.293, 5.929, 14.38], [7.781, 0.359, 14.233], [1.774, -0.517, 17.484], [0.345, 0.326, 16.539], [4.271, 1.968, 13.558], [5.734, 7.344, 15.649], [8.376, 7.154, 18.048], [6.994, 5.789, 14.423], [0.313, 9.117, 20.559], [3.972, 6.775, 18.672], [4.906, 0.299, 14.074], [7.92, 4.746, 13.224], [7.461, 1.456, 16.94], [7.977, 3.418, 14.49], [0.315, 7.324, 12.058], [5.21, 7.873, 13.807], [2.79, 2.355, 16.595], [7.558, 4.908, 16.025], [0.88, 5.279, 18.479], [3.839, 3.277, 14.838], [5.989, 7.986, 9.865], [6.412, 3.738, 16.558], [9.605, 5.306, 13.106], [4.31, 3.751, 18.253], [6.326, 9.71, 13.836], [9.044, 8.807, 15.035], [10.078, 1.259, 12.933], [9.066, 9.988, 16.551], [1.632, 2.26, 18.061]]}, "run_times": ["melt and quench of 2 cells with the learned potential PET-MAD, 64 runs (180 atoms): 2,387 to 5,662 s each on 4 vCPUs (AMD EPYC, Intel Xeon).", "r²SCAN relaxation, 128 runs (180 atoms): 97 to 650 s each on 16 vCPUs (AMD EPYC, Intel Xeon).", "HSE06 single point, 4 runs (180 atoms): 464 to 600 s each on 16 vCPUs (AMD EPYC)."]}